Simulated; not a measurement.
{"reaction": "[RhCl(cod)]2 → 2 RhCl(cod)", "what": "Splitting the dimer of chloro(1,5-cyclooctadiene)rhodium, in the gas", "ligands": {"cod": "1,5-cyclooctadiene"}, "about": "Each species is calculated as one uncharged molecule in vacuum, in its lowest form found, whatever its form in a real solid, liquid or vapour. Molecules are chosen to fill series, and some have never been made.", "method": {"program": "The DFT code, in Gaussian basis sets, with all electrons and scalar relativity (X2C).", "structures": "Shapes, conformers and spins were searched with the learned potential OrbMol-v2. The lowest few of each spin were then relaxed in PBE0-D3(BJ), which also gave the harmonic vibrations. That used x2c-TZVPPall on C and H, and the energies' basis on other atoms.", "energies": "Single points on those structures, each with a search for lower electronic states, in x2c-TZVPPall (quadruple zeta from K on) with added diffuse functions, and with no counterpoise correction. Open shells are unrestricted, and so is a singlet where that lowers it. Each species has the spin that is lowest in ωB97M-V, which is the main method. ωB97M(2) is a double hybrid. Its second-order term can fail badly for a partly filled d shell, above all in the first row.", "thermal_terms": "An ideal gas at 1 bar, of rigid rotors with PBE0-D3(BJ)'s unscaled harmonic vibrations. The entropy of modes under about 100 cm⁻¹ is damped by Grimme's formula. Only one conformer counts, so entropies and free energies of floppy molecules are rough. All the methods share these terms, and the spin–orbit shift.", "charges_and_bond_orders": "Intrinsic charges and spin populations come from the DFT code's own form of intrinsic atomic orbitals, and bond orders are Wiberg–Mayer indices in similar orbitals.", "spin_orbit_coupling": "Its shift is that of self-consistent two-component PBE0, in a triple-zeta basis with spin–orbit core potentials on heavy atoms. A light degenerate radical has its first-order lowering instead, and a free F, Cl or Br atom has its hydride's shift plus that lowering (an atom's from the DFT code's built-in PBE atom)."}, "check_against_measurements": "This reaction counts as unchecked, as the check had too few cases like it. On 20 measured enthalpies of splitting dimers (halides of Li, Na, K, Al, Ga, In, Sn and Fe, and Al2Me6), ωB97M-V is off by a mean of 5 kJ/mol (3.1%), and passes the marks that were set beforehand.", "check_of_the_search": "Of 139 random reactions that were searched again, with 2.5 times the effort and other random starts, 0 of 263 species and 2 of 32 saddles came out over 4 kJ/mol lower. The largest fall in a barrier was 41 kJ/mol (13%). The reaction enthalpies moved by a mean of 0.1 kJ/mol (0.04%). That leaves out 1 whose repeat hadn't ended.", "products_less_reactants": {"enthalpy_at_298_K_kJ_per_mol": {"ωB97M-V": 235.1, "PBE0-D3(BJ)": 225.5, "r²SCAN-D4": 229.1, "ωB97M(2)": 258.4}, "agreement": "The 4 values agree on its sign. They span 33 kJ/mol, or 14% of ωB97M-V's.", "its_parts_kJ_per_mol": {"ωB97M-V electronic energy": 242.1, "spin–orbit shift": -0.2, "PBE0-D3(BJ) zero-point energy": -5.5, "heating to 298 K": -1.3}, "PBE0-D3(BJ)_entropy_at_298_K_J_per_mol_K": 214, "ωB97M-V_Gibbs_energy_at_1_bar_kJ_per_mol": {"298 K": 171, "500 K": 126, "700 K": 81}, "D3(BJ)_dispersion's_part_of_PBE0's_value_kJ_per_mol": 37.5}, "ceilings_on_the_rate": {"method": "A rough ceiling, as no path was searched: the equilibrium constant, times the rate at which the two products would rejoin if every collision of hard spheres 5 Å across did so, and at most kT/h. A barrier to rejoining, a change of spin or the need to line up makes the real rate lower, perhaps by powers of ten. It's the forward rate alone, in the high-pressure limit, so a small molecule at a reactor's pressure can be far slower, and a surface far faster. The rates aren't checked against measurements, and an error of 10 kJ/mol changes one 8-fold at 300 °C. The methods share their entropies, whose error can be tenfold too, and isn't in the spread.", "200 °C": {"log10_of_the_rate_per_s": {"ωB97M-V": -5.3, "PBE0-D3(BJ)": -4.2, "r²SCAN-D4": -4.6, "ωB97M(2)": -7.9}, "spread_across_methods_in_powers_of_ten": 3.6, "in_ωB97M-V": {"set_by": "the products' parting", "ΔH_kJ_per_mol": 232, "log10_of_the_prefactor_of_exp(−ΔH/RT)_per_s": 20.4}}, "300 °C": {"log10_of_the_rate_per_s": {"ωB97M-V": -0.8, "PBE0-D3(BJ)": 0.1, "r²SCAN-D4": -0.2, "ωB97M(2)": -2.9}, "spread_across_methods_in_powers_of_ten": 3.0, "in_ωB97M-V": {"set_by": "the products' parting", "ΔH_kJ_per_mol": 231, "log10_of_the_prefactor_of_exp(−ΔH/RT)_per_s": 20.3}}, "400 °C": {"log10_of_the_rate_per_s": {"ωB97M-V": 2.4, "PBE0-D3(BJ)": 3.2, "r²SCAN-D4": 2.9, "ωB97M(2)": 0.6}, "spread_across_methods_in_powers_of_ten": 2.6, "in_ωB97M-V": {"set_by": "the products' parting", "ΔH_kJ_per_mol": 229, "log10_of_the_prefactor_of_exp(−ΔH/RT)_per_s": 20.2}}}, "species": [{"species": "[RhCl(cod)]2", "name": "chloro(1,5-cyclooctadiene)rhodium dimer", "formula": "C16H24Cl2Rh2", "spin": "singlet", "spins_tried": ["singlet", "quintet"], "starts_relaxed": {"by the learned potential": 70, "by DFT, until clearly higher": 4}, "in_PBE0-D3(BJ)": {"bonds_to_the_centre": [{"ligand": "Cl", "count": 2, "binds": "bridging", "distances_Å": {"Rh–Cl": [2.39, 2.391]}, "sum_of_those_bonds'_orders": 0.7, "ligand's_intrinsic_charge_e": -0.44}, {"ligand": "cod", "count": 2, "binds": "by 4 of its 4 possible donor atoms", "distances_Å": {"Rh–C": [2.088, 2.09, 2.103, 2.105]}, "sum_of_those_bonds'_orders": 2.08, "ligand's_intrinsic_charge_e": -0.08}], "angles_degrees": {"Cl–Rh–Cl": [85], "Cl–Rh–cod": [137, 138]}, "distance_between_the_centres_Å": 2.943, "bond_order_between_the_centres": 0.07, "centre's_charge_e": {"intrinsic": 0.52, "Bader": 0.53}, "dipole_moment_D": 3.59, "highest_filled_level_eV": -5.9, "orbital_gap_eV": 4.74, "zero_point_energy_kJ_per_mol": 974.4, "entropy_at_298_K_J_per_mol_K": 607, "strongest_harmonic_infrared_bands_[cm⁻¹,km/mol]": [[898, 30], [3019, 184], [3070, 169], [3106, 91], [3161, 58]], "atoms_Å": "Rh 0.000 0.000 0.000; Cl 1.442 1.502 -1.175; C 0.938 -0.948 2.725; C 0.451 -2.179 1.959; C -0.521 -1.826 0.867; C -1.603 -0.943 0.985; C -1.993 -0.254 2.275; C -1.361 1.135 2.382; C -0.020 1.211 1.703; C 1.009 0.266 1.826; H 0.289 -0.739 3.577; H 1.928 -1.145 3.142; H 1.307 -2.665 1.485; H 0.016 -2.921 2.640; H -0.567 -2.544 0.053; H -2.393 -1.043 0.246; H -3.080 -0.162 2.319; H -1.710 -0.877 3.124; H -1.281 1.451 3.430; H -2.014 1.862 1.895; H 0.268 2.205 1.373; H 2.007 0.601 1.563; Rh 1.848 -0.616 -2.206; Cl -0.532 -0.842 -2.173; C 3.470 -3.150 -1.815; C 4.074 -2.079 -0.905; C 3.763 -0.685 -1.376; C 3.858 -0.224 -2.697; C 4.360 -1.066 -3.850; C 3.208 -1.747 -4.591; C 2.057 -2.082 -3.681; C 2.165 -2.684 -2.421; H 4.167 -3.424 -2.608; H 3.295 -4.062 -1.240; H 3.652 -2.184 0.097; H 5.157 -2.219 -0.798; H 3.780 0.070 -0.596; H 3.932 0.851 -2.830; H 4.913 -0.430 -4.544; H 5.076 -1.802 -3.482; H 3.556 -2.645 -5.118; H 2.830 -1.071 -5.360; H 1.092 -2.155 -4.176; H 1.268 -3.158 -2.032"}}, {"species": "RhCl(cod)", "name": "chloro(1,5-cyclooctadiene)rhodium", "formula": "C8H12ClRh", "spin": "singlet", "spins_tried": ["singlet", "triplet"], "starts_relaxed": {"by the learned potential": 46, "by DFT, until clearly higher": 2}, "in_PBE0-D3(BJ)": {"bonds_to_the_centre": [{"ligand": "Cl", "count": 1, "distances_Å": {"Rh–Cl": 2.269}, "bond_order": 0.54, "relaxed_force_constant_N_per_m": 190, "ligand's_intrinsic_charge_e": -0.56}, {"ligand": "cod", "count": 1, "binds": "by 4 of its 4 possible donor atoms", "distances_Å": {"Rh–C": [2.048, 2.052, 2.092, 2.118]}, "sum_of_those_bonds'_orders": 2.27, "ligand's_intrinsic_charge_e": -0.03}], "angles_degrees": {"Cl–Rh–cod": [142]}, "centre's_charge_e": {"intrinsic": 0.58, "Bader": 0.53}, "dipole_moment_D": 5.31, "highest_filled_level_eV": -6.53, "orbital_gap_eV": 4.46, "zero_point_energy_kJ_per_mol": 484.4, "entropy_at_298_K_J_per_mol_K": 411, "strongest_harmonic_infrared_bands_[cm⁻¹,km/mol]": [[314, 27], [3026, 67], [3072, 60], [3112, 39], [3134, 22]], "atoms_Å": "Rh 0.000 0.000 0.000; Cl 1.674 -0.819 1.295; C 0.006 2.920 -0.471; C -1.371 2.520 -1.006; C -1.698 1.087 -0.649; C -1.459 0.003 -1.500; C -0.806 0.089 -2.856; C 0.482 0.914 -2.824; C 1.165 0.825 -1.475; C 0.960 1.759 -0.425; H 0.436 3.741 -1.058; H -0.098 3.298 0.548; H -2.132 3.182 -0.591; H -1.419 2.647 -2.089; H -2.453 0.953 0.123; H -2.057 -0.894 -1.337; H -0.569 -0.929 -3.171; H -1.506 0.485 -3.601; H 0.281 1.961 -3.060; H 1.165 0.555 -3.596; H 2.110 0.290 -1.458; H 1.771 1.861 0.291"}}], "notes_on_the_results": {"remarks": ["The dimer is bridged by 2 Cl."]}, "run_times": ["search over shapes, conformers and spins, with the learned potential OrbMol-v2, 2 runs (22 to 44 atoms): 129 to 574 s each on 4 vCPUs (AMD EPYC).", "PBE0-D3(BJ) relaxations and vibrations, in the DFT code (44 atoms): 201 s on one H200.", "single points in four functionals, with PBE0's charges and bond orders, in the DFT code (44 atoms): 574 s on 32 vCPUs (AMD EPYC).", "PBE0-D3(BJ) relaxations and vibrations, in the DFT code (22 atoms): 602 s on 8 vCPUs (AMD EPYC).", "single points in four functionals, with PBE0's charges and bond orders, in the DFT code (22 atoms): 1,274 s on 8 vCPUs (Intel Xeon).", "PBE0 single points without and with spin–orbit coupling, in the DFT code (44 atoms): 101 s on 16 vCPUs (AMD EPYC).", "PBE0 single points without and with spin–orbit coupling, in the DFT code (22 atoms): 33 s on 8 vCPUs (AMD EPYC)."]}